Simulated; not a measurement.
{"formula": "Cs2ScW3O12", "space_group": "R-3m", "property": "magnetic ground state among collinear orders", "method": {"name": "r²SCAN", "program": "dft", "known_error": "On oxides and halides that come out as metals without a U in our tests, it told rightly whether a magnet has a net moment or is an antiferromagnet in 25 of 44, and gave moments to 32 of 38 that have no magnetic order. Its competing phases and elements may have used any of our builds. Put on one zero, their energies agreed within 0.13 meV per atom in nine of ten, but about one magnetic run in fifty ended in another state."}, "notes": ["The moments are spins alone, and a site's is that within a sphere whose radius is about 0.4 of its atom's shortest bond.", "A label such as O1 counts that element's sites, in the structure's order.", "The values with spin–orbit coupling rest on a further run, with no atom moved and the spins started along c. All the others leave it out.", "Without a U, r²SCAN can turn an insulating oxide or halide with moments into a metal.", "r²SCAN can give a metal moments that are too large, or that the real one lacks, and can choose the wrong order."], "caution": "Some of these results are doubtful; see the notes after them.", "values": {"magnetic_order": "ferromagnetic", "kind_of_order_is_decided_in_this_method": false, "net_moment_μB_per_formula_unit": 1.0, "magnetisation_T": 0.041, "site_moments_μB": {"O1": 0.07, "O2": 0.1}, "spin_polarisation_at_fermi_level_percent": -100, "whole_band_gap_of_the_insulating_spin_eV": 3.06, "with_spin_orbit": {"net_spin_moment_μB_per_formula_unit": 1.0}, "without_it_on_the_same_k_points": {"net_spin_moment_μB_per_formula_unit": 1.0}, "list_of_orders": [{"order": "parallel spins", "energy_meV_per_magnetic_atom": 0}, {"order": "no moments", "energy_meV_per_magnetic_atom": 4.9}]}, "structure": {"cell": {"a": 7.345, "c": 18.236}, "sites": [["Cs", "6c", 0, 0, 0.373], ["Sc", "3a", 0, 0, 0], ["W", "9d", 0.5, 0, 0.5], ["O", "18h", 0.1228, 0.8772, 0.1833], ["O", "18h", 0.1333, 0.8667, 0.9329]], "relaxed_in": "r²SCAN", "starting_structure": "a calculated one from the Alexandria database"}, "ground_state": {"method": "r²SCAN", "program": "dft", "energy_above_hull_meV_per_atom": 85}, "notes_on_the_results": {"notes": ["By their coarse meshes of k-points, the list's energies can be several meV off.", "The polarisation is averaged over about 0.1 eV, and is negative since it favours the minority spin.", "The magnetic order is undecided, since a rougher run with opposed spins, which are slight within the atomic spheres, ended near or below parallel spins and wasn't followed up. The values are for the lowest of the other states.", "No state is clearly lower than this one, of those found from seven collinear starts. The list's distances and energies, per O, are from rougher runs with fewer k-points, on the structure relaxed from parallel spins. With the full k-points, and relaxed only where that promised a gain, the best other state lies 4.4 meV per O higher. One rougher run, whose opposed spins are slight within the atomic spheres, ended 2.2 meV per O above parallel spins, and isn't counted among the other states. So parallel spins may lead by less or not at all.", "The ground state's Fermi level lies about 0.2 eV below a gap of about 2.7 eV, with 1 hole between them for every 18 atoms. It is a half-metal, with its gap in the majority spin."]}}